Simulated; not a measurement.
{"formula": "Na2SrUBr8", "space_group": "P2/m", "property": "band gap", "method": {"name": "HSE06, without phonons or spin–orbit coupling", "program": "our DFT code", "known_error": "We have no test on such magnets, and in our tests on four magnetic dioxides of actinides HSE06 missed the measured gap by 0.3 eV on average."}, "notes": ["The least direct gap is taken within one spin.", "Spin–orbit coupling, which is left out, splits a partly filled f shell, and may change this gap markedly.", "Coordinates of k are in the reciprocal axes of the conventional cell.", "The remaining notes are on the crystal's structure and ground state.", "The ground state's moments on uranium are the spins alone, without the orbital moments that spin–orbit coupling brings. The real moments on uranium, and their order, may be quite different, or they may vanish.", "r²SCAN+U can choose the wrong magnetic order, or give one to a crystal that really has none."], "caution": "The crystal's structure or ground state is in some doubt; see the notes after the results.", "structure": {"cell": {"a": 6.744, "b": 8.934, "c": 6.997, "beta": 92.25}, "sites": [["Na", "2i", 0, 0.2376, 0], ["Sr", "1g", 0.5, 0, 0.5], ["U", "1h", 0.5, 0.5, 0.5], ["Br", "2m", 0.233, 0, 0.1594], ["Br", "2n", 0.2452, 0.5, 0.1783], ["Br", "4o", 0.2668, 0.2745, 0.6577]], "relaxed_in": "r²SCAN+U (U = 1 eV on uranium)", "starting_structure": "a calculated one from the Alexandria database"}, "values": {"band_gap_eV": 2.89, "gap_type": "indirect", "valence_top_at": "Γ", "conduction_bottom_at": "zone-boundary point k = (0, 0, 0.5)", "least_direct_gap_eV": 2.97, "least_direct_gap_at": "zone-boundary point k = (0.5, 0, 0)", "band_gap_with_spin_orbit_eV": null, "sizes_of_the_largest_moments_within_atomic_spheres_μB": {"U": 1.94}}, "ground_state": {"method": "r²SCAN+U", "program": "our DFT code", "energy_above_hull_meV_per_atom": 44, "band_gap_eV": 1.66, "band_gap_with_spin_orbit_eV": 1.58, "magnetic_order": "ferromagnetic", "kind_of_order_is_decided_in_this_method": false}, "repeats": [{"of": "a hybrid functional", "report": ["Where the record gives no value, any figure that this repeat has for it isn't a value either.", "VASP repeated HSE06 on the ground state's structure, at the same band edges, and found a gap of 2.96 eV. It ran on a coarse k-mesh. Its gap is corrected by the change in our DFT code's from that mesh to a finer one, which is under 0.01 eV and is included in that figure.", "Moments in HSE06: U 1.94 (1.96 before) μB, with a net moment of 2.00 μB per formula unit."], "run_times": {"this_calculation": ["Our DFT code, HSE06 single point with band energies (12 atoms, 8 k-points, bands at 3 k-points, spin-polarised): 5.1 min on 16 vCPUs (Intel Xeon)."]}}], "notes_on_the_results": {"notes": ["Both edges belong to the majority spin.", "HSE06 with spin–orbit coupling isn't set up here for magnets. The change that the coupling makes in r²SCAN+U would leave a gap of 2.82 eV, but what it does to this partly filled shell there needn't hold in HSE06.", "The remaining notes are on the crystal's structure and ground state.", "The magnetic order is undecided, since the lowest states are too close to rank with confidence.", "The gap depends on the order: in r²SCAN+U and on the same k-points, another state, with opposed spins and no net moment, has a gap that is 0.08 eV wider."]}, "run_times": {"this_property": ["Our DFT code, HSE06 single point with band energies, 2 runs (12 atoms, 3×3×3 k-mesh, bands at 11 k-points, spin-polarised): 9.5 to 9.8 min each on 16 vCPUs (Intel Xeon).", "Our DFT code, PBEsol+U single point, 2 runs (12 atoms, 8 k-points, spin-polarised): 13 s to 2.2 min each on 4 vCPUs (Intel Xeon).", "Our DFT code, PBEsol+U search for the lowest filling of the orbitals (12 atoms, 8 k-points, spin-polarised, light settings): 2.4 min on 4 vCPUs (Intel Xeon).", "Together these used 5.5 vCPU-hours."]}}